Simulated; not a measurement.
{"formula": "Bi6TeO12", "space_group": "R-3", "property": "point defect", "of": {"defect": "Te on Bi's site"}, "method": {"name": "HSE06 supercell at one k-point, with the atoms held where r²SCAN+rVV10 left them after a search in PBEsol, and corrected for its size", "program": "VASP 6.6.1, with our DFT code for the band gap and the permittivities, and pydefect 0.10.1 for the correction", "known_error": "This sort of defect wasn't checked systematically, but donors' levels deeper than 0.1 eV were 0.3 eV from measured ones on average, and anion vacancies' 0.5 eV."}, "notes": ["Charges from +1 to −1 were calculated, in a supercell of 76 atoms whose images lie 10.4 Å apart. There, at one mean-value k-point, away from Γ, VASP relaxed eleven defect structures with PBEsol, and then, with r²SCAN+rVV10, the best at each charge that the defect held. A relaxation stops, often at its first step in the second functional, once it is predicted to gain under 4 meV more in the first or 8 meV in the second, and that gain is counted. One that runs out of steps may have up to 50 meV left. The size correction (after Kumagai and Oba) uses a static permittivity of 21 to 40 by axis.", "Only the nearest neighbours are listed, so longer bonds may be left out.", "In such a compound of Bi, HSE06's gap may be too wide as well as too narrow, and the levels' depths err with it.", "The remaining notes are on the crystal's structure and ground state.", "Without spin–orbit coupling, a wide gap in r²SCAN+rVV10 of an oxide of Bi is typically within about 10% of the measured edge of absorption.", "With spin–orbit coupling a gap in r²SCAN+rVV10 is usually too narrow, so it needn't be nearer the real one than the gap without."], "caution": "Some of these results are doubtful; see the notes after them.", "values": {"host_band_gap_eV": 3.52, "stable_charges": [1, -1], "transition_levels": [{"charges": "+1/-1", "above_valence_band_eV": 2.18, "below_conduction_band_eV": 1.35}]}, "structure": {"cell": {"a": 10.41, "c": 9.317}, "sites": [["Bi", "18f", 0.0465, 0.2393, 0.6558], ["Te", "3a", 0, 0, 0], ["O", "18f", 0.0428, 0.172, 0.8845], ["O", "18f", 0.039, 0.2019, 0.3902]], "relaxed_in": "r²SCAN+rVV10", "starting_structure": "a calculated one from the Open Quantum Materials Database"}, "ground_state": {"method": "r²SCAN+rVV10", "program": "our DFT code", "energy_above_hull_meV_per_atom": 17, "magnetic_order": "none"}, "notes_on_the_results": {"notes": ["VASP then ran HSE06 on three of the defect's structures and on the perfect cell, with the atoms held. Those are the states that were stable in r²SCAN or might become so, and the hybrid hasn't tested any other charge. The valence-band top is the perfect cell's highest level, moved by r²SCAN's step from its k-point to the true top, and the gap of 3.5 eV is HSE06's by our DFT code. These values leave out spin–orbit coupling, which narrows the ground state's gap by 0.23 eV.", "As the Fermi level rises through the gap, the defect's charge goes from +1 to −1. (+1/−1) lies 2.18 eV above the valence-band top and 1.35 eV below the conduction-band bottom. It takes more than one electron at once (negative U), and there the charge 0 lies 0.56 eV higher.", "Counting from the valence-band top, the study from r²SCAN+rVV10's energies, in the same gap, has (+1/−1) at 2.16 eV.", "At a charge of +1, it has 4 O at 1.90 to 2.26 Å, where Bi had 4 O at 2.17 to 2.50 Å, and lies 0.3 Å off the site. At a charge of −1, it has 4 O at 1.89 to 2.61 Å, where Bi had 4 O at 2.17 to 2.50 Å.", "At a charge of −1, HSE06 leaves a force of 0.8 eV/Å, net of any in the perfect cell, on an atom, so that state might gain up to some tenths of an eV by relaxing."]}, "run_times": {"this_property": ["Our DFT code, r²SCAN single point (19 atoms, 54 k-points): 9 s on 4 vCPUs (AMD EPYC).", "Our DFT code, r²SCAN single point (19 atoms, 144 k-points): 9 s on 16 vCPUs (AMD EPYC).", "Our DFT code, r²SCAN single point with band energies, 3 runs (19 atoms, 54 k-points): from 9 s (bands at 48 k-points) to 12 s (bands at 68 k-points) on 16 vCPUs (AMD EPYC), summing to 30 s.", "Our DFT code, r²SCAN single point with band energies (19 atoms, 80 k-points, bands at 4 k-points): 12 s on 4 vCPUs (AMD EPYC).", "Our DFT code, HSE06 single point with band energies (19 atoms, 54 k-points, bands at 3 k-points): 1.8 min on 16 vCPUs (AMD EPYC).", "Our DFT code, r²SCAN DFPT Γ-point phonons, permittivity and Born charges with their ground state (19 atoms, 54 k-points, further k-points of its own for the field's response): 49 s on 16 vCPUs (AMD EPYC).", "pydefect, finite-size charge corrections, 12 runs: 2 to 3 s each on 4 vCPUs, summing to 33 s.", "Its runs, timed or not, include those on the perfect crystal, and the semilocal search for the defect's structures."]}}